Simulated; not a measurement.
{"formula": "ThVO4F", "space_group": "C2/m", "property": "Bader charges", "method": {"name": "r²SCAN, with Bader's analysis of the density", "program": "our DFT code", "known_error": "In our tests on over 100 crystals, our DFT code's and VASP's mean charges of an element differed by 0.01 e in the median, and by about 0.3 e at most, in perchlorates, where our DFT code's match a calculation with all the electrons."}, "notes": ["Sites are numbered by element in the order of the structure's list, and are given only where an element's atoms differ by 0.05 e or more.", "A Bader charge is not an oxidation state: in a salt it's usually smaller, and in an alloy it also counts how the atoms share the space.", "Our own script averages the atoms' charges, and gives any maximum of the density on a bond between two like atoms of a non-metal or metalloid to those atoms.", "The values leave out spin–orbit coupling.", "The remaining notes are on the crystal's structure and ground state.", "In our tests on thirteen oxides of pentavalent V, the gap in r²SCAN was from 13% narrower than the measured one to 30% wider, and more often wider."], "values": {"mean_charges_e": {"Th": 2.94, "V": 2.3, "O": -1.11, "F": -0.78}, "charges_of_unlike_sites_e": {"O1": -1.05, "O2": -1.07, "O3": -1.17}, "mean_basin_volumes_Å3": {"Th": 17.1, "V": 7.7, "O": 16.9, "F": 16.2}}, "structure": {"cell": {"a": 9.615, "b": 7.318, "c": 6.861, "beta": 107.17}, "sites": [["Th", "4i", 0.2176, 0, 0.1191], ["V", "4i", 0.3498, 0, 0.7196], ["O", "4i", 0.2587, 0, 0.4704], ["O", "4i", 0.4696, 0, 0.2428], ["O", "8j", 0.2003, 0.3197, 0.1498], ["F", "4i", 0.0155, 0, 0.8261]], "relaxed_in": "r²SCAN", "starting_structure": "a calculated one from the Alexandria database"}, "ground_state": {"method": "r²SCAN", "program": "our DFT code", "energy_above_hull_meV_per_atom": 0, "magnetic_order": "none"}, "notes_on_the_results": {"notes": ["The basins leave out 6% of the cell, where the density is under 0.001 electrons per bohr³."]}, "run_times": {"this_property": ["Our DFT code, r²SCAN single point with Bader charges (14 atoms, 180 k-points): 40 s on 4 vCPUs (Intel Xeon)."]}}